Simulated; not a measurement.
{"formula": "Sc3CoAs2", "space_group": "Pnma", "property": "magnetic ground state among collinear orders", "method": {"name": "r²SCAN", "program": "dft", "known_error": "On metals of V to Ni other than oxides and halides in our tests, it told rightly whether a magnet has a net moment or is an antiferromagnet in 82 of 96, made strong magnets' net moments 14% too large on average, and gave moments to 13 of 22 that have no magnetic order. Its competing phases and elements may have used any of our builds. Put on one zero, their energies agreed within 0.13 meV per atom in nine of ten, but about one magnetic run in fifty ended in another state."}, "notes": ["r²SCAN puts the magnetic metals Cr, Fe and Co too low in energy beside many of their compounds, so one that has been made can seem unstable, most of all where that element is among its competing phases."], "structure": {"cell": {"a": 10.441, "b": 3.898, "c": 10.647}, "sites": [["Sc", "4c", 0.0576, 0.25, 0.126], ["Sc", "4c", 0.2213, 0.25, 0.8014], ["Sc", "4c", 0.3829, 0.25, 0.0547], ["Co", "4c", 0.1328, 0.25, 0.3576], ["As", "4c", 0.3106, 0.25, 0.4966], ["As", "4c", 0.4862, 0.25, 0.8099]], "relaxed_in": "r²SCAN", "starting_structure": "a calculated one from the Alexandria database"}, "values": {"magnetic_order": "none", "kind_of_order_is_decided_in_this_method": true, "net_moment_μB_per_formula_unit": 0.0}, "ground_state": {"method": "r²SCAN", "program": "dft", "energy_above_hull_meV_per_atom": 69}, "notes_on_the_results": {"notes": ["No lower state came from starting with parallel or opposed spins."]}}